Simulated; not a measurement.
{"formula": "Hf2TiPt9", "space_group": "P4/mmm", "property": "plasma frequency and Fermi velocity", "method": {"name": "r²SCAN", "program": "The DFT code and BoltzTraP2 26.3.1", "known_error": "In our tests on 28 metals, its plasma frequencies missed the measured ones by 13% in the median and were mostly too high, most of all in the magnets Fe and FeSn, at 1.7 and 2.6 times the measured."}, "notes": ["BoltzTraP2 interpolated the bands from 1734 irreducible k-points. The sums over the Fermi surface are at 300 K, without spin–orbit coupling. The plasma frequency is Drude's, unscreened. All electrons are taken to have one mean free path λ, which isn't calculated. Correlations that make electrons heavier are left out."], "values": {"plasma_frequency_eV": 1.97, "rms_fermi_velocity_1e5_m_per_s": 4.13, "resistivity_times_mean_free_path_1e-16_ohm_m2": 68.8, "lowest_plasma_frequency_eV": 1.73, "highest_plasma_frequency_eV": 2.09, "resistivity_times_mean_free_path_along_best_axis_1e-16_ohm_m2": 66.4, "resistivity_times_mean_free_path_along_worst_axis_1e-16_ohm_m2": 74.3}, "structure": {"cell": {"a": 3.979, "c": 11.937}, "sites": [["Hf", "2g", 0, 0, 0.3307], ["Ti", "1a", 0, 0, 0], ["Pt", "1c", 0.5, 0.5, 0], ["Pt", "2e", 0, 0.5, 0.5], ["Pt", "2h", 0.5, 0.5, 0.331], ["Pt", "4i", 0, 0.5, 0.1615]], "relaxed_in": "r²SCAN", "starting_structure": "a calculated one from the Alexandria database"}, "ground_state": {"method": "r²SCAN", "program": "dft", "energy_above_hull_meV_per_atom": 8, "magnetic_order": "none"}, "notes_on_the_results": {"notes": ["The plasma frequency is 2.09 eV in the ab plane and 1.73 along c, with a root mean square of 1.97. On their own k-mesh, these sums have 0.14 states per eV and atom at the Fermi level.", "The resistivity times λ is 66.4 × 10⁻¹⁶ Ω m² in the ab plane and 74.3 along c, with a harmonic mean of 68.8."]}, "run_times": {"this_property": ["r²SCAN single point with band energies (12 atoms, 256 k-points, bands at 50 k-points): 27 s on 4 vCPUs (AMD EPYC).", "r²SCAN single point with band energies, 9 runs (12 atoms, 256 k-points): from 13 s (bands at 126 k-points) to 35 s (bands at 867 k-points) on 16 vCPUs (AMD EPYC), summing to 3.8 min.", "BoltzTraP2, band interpolation and Boltzmann transport, 5 runs (12 atoms, 10 bands): from 5 s (50 irreducible k-points) to 29 s (1,734 irreducible k-points) on 4 vCPUs (AMD EPYC), summing to 60 s.", "Together these used 67 vCPU-minutes."]}}